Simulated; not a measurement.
{"formula": "RbK3Cd2H8", "space_group": "P-3m1", "property": "refractive index and optical absorption", "method": {"name": "r²SCAN by independent particles, moved to HSE06's gap, without excitons, local fields, phonons or spin–orbit coupling", "program": "dft", "known_error": "In our tests on 54 crystals with direct gaps over 1.2 eV, it missed the refractive index measured below the gap by 3% on average, while Abbe numbers were about a quarter too high, and absorption near the edge was often only half the measured."}, "notes": ["The remaining notes are on the crystal's structure and ground state.", "The gap in r²SCAN is typically 20 to 30% too narrow, by our tests."], "structure": {"cell": {"a": 6.066, "c": 9.179}, "sites": [["Rb", "1a", 0, 0, 0], ["K", "1b", 0, 0, 0.5], ["K", "2d", "1/3", "2/3", 0.2445], ["Cd", "2d", "1/3", "2/3", 0.7079], ["H", "2d", "1/3", "2/3", 0.513], ["H", "6i", 0.1696, 0.8304, 0.7724]], "relaxed_in": "r²SCAN", "starting_structure": "a calculated one from the Alexandria database"}, "values": {"refractive_index_at_long_wavelengths": 1.68, "electronic_permittivity": 2.82, "refractive_index_at_589_nm": 1.73, "refractive_index_at_589_nm_by_polarisation": {"across c": 1.72, "along c": 1.75}, "birefringence_at_long_wavelengths": 0.022, "birefringence_at_589_nm": 0.031, "abbe_number": 19, "onset_of_direct_absorption_at_1_per_μm_eV": 4.15, "onset_above_band_gap_eV": 0.01, "onset_of_direct_absorption_at_10_per_μm_eV": 4.86, "direct_absorption_at_589_nm_per_μm": 0, "efficiency_of_an_ideal_solar_cell_0.5_μm_thick_by_direct_absorption_percent": 0.0}, "ground_state": {"method": "r²SCAN", "program": "dft", "energy_above_hull_meV_per_atom": 53, "magnetic_order": "none"}, "notes_on_the_results": {"notes": ["Every transition is moved up by 0.60 eV, which makes the least direct gap 4.15 eV, as in HSE06. That is also its band gap, to within 0.02 eV.", "The transition across r²SCAN's least direct gap, at Γ, is allowed: its Kane energy 2|p|²/m is 1.24 eV, as a mean over polarisations (0.00 across c and 3.7 along c).", "Some polarisation reaches 1 per μm at 4.15 eV, and at 4.47 eV all of them do, a spread of 0.32 eV. By axis, it is first reached at 4.47 eV across c and 4.15 eV along c.", "Up to 11 eV, the mean ε₂, smoothed by 0.1 eV, has a peak of 5.4 at 6.6 eV.", "The onsets share the error of HSE06's gap. In our tests on crystals other than halides to which it gave 4 to 6 eV, HSE06 missed 14 measured band gaps by 0.4 eV on average, nearly always too narrow, and 28 edges of absorption by as much, either way."]}, "run_times": {"this_property": ["HSE06 single point with band energies (14 atoms, 18 k-points, bands at 3 k-points): 13 s on 16 vCPUs (Intel Xeon).", "r²SCAN single point with independent-particle optics (14 atoms, 75 k-points, 98 bands, k·p interpolation between the k-points): 45 s on 4 vCPUs (Intel Xeon).", "r²SCAN single point with independent-particle optics (14 atoms, 75 k-points, 1 k-point for the optics, 30 empty bands): 13 s on 4 vCPUs (Intel Xeon).", "Together these used 7.3 vCPU-minutes."]}}